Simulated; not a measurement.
{"formula": "KAl3(SO4)2(OH)6", "space_group": "R-3m", "property": "spin–orbit splittings at the band edges", "method": {"name": "r²SCAN with spin–orbit coupling", "program": "dft", "known_error": "In our tests on 11 semiconductors with no atom heavier than tellurium, r²SCAN's split-off energies were typically 5% under the measured ones (in Carrier and Wei, arXiv:cond-mat/0403409), while its gaps are usually too narrow, and its spin splittings have had only one test against measurement (Sakano et al., arXiv:1205.3005)."}, "notes": ["The bands, and so the gap, were made self-consistent with spin–orbit coupling, with no atom moved.", "The crystal has an inversion, which with time reversal keeps every level twofold, so no band's spins are split.", "Coordinates of k are in the reciprocal axes of the conventional cell.", "The remaining notes are on the crystal's structure and ground state.", "The gap in r²SCAN is typically 20 to 30% too narrow, by our tests."], "structure": {"cell": {"a": 6.993, "c": 17.244}, "sites": [["K", "3a", 0, 0, 0], ["Al", "9d", 0.5, 0, 0.5], ["H", "18h", 0.1372, 0.8628, 0.5537], ["S", "6c", 0, 0, 0.3035], ["O", "6c", 0, 0, 0.388], ["O", "18h", 0.1153, 0.8847, 0.726], ["O", "18h", 0.1261, 0.8739, 0.1403]], "relaxed_in": "r²SCAN", "starting_structure": "a measured one from the Crystallography Open Database"}, "values": {"r²SCAN_gap_without_the_coupling_eV": 6.52, "r²SCAN_gap_with_the_coupling_eV": 6.52, "valence_top_at": "zone-boundary point k = (0.5, 0, 0.5)", "conduction_bottom_at": "Γ", "valence_spin_splitting_meV": 0, "valence_spin_splitting_coefficient_α_eV_Å": 0, "conduction_spin_splitting_meV": 0, "conduction_spin_splitting_coefficient_α_eV_Å": 0}, "ground_state": {"method": "r²SCAN", "program": "dft", "energy_above_hull_meV_per_atom": 0, "magnetic_order": "none"}, "notes_on_the_results": {"notes": ["Without the coupling, neither edge is a threefold level that lies clear of the other bands, so no split-off energy is given."]}, "run_times": {"this_property": ["r²SCAN+SOC single point with band energies (26 atoms, 50 k-points, with a search for the band edges over many further k-points): 12 s on 16 vCPUs (AMD EPYC)."]}}